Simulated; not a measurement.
{"formula": "C5H13Cl3N2Zn", "space_group": "P2_1", "property": "relaxed structure and formation energy", "method": {"name": "r²SCAN+rVV10", "program": "dft", "known_error": "On molecular and organic crystals with hydrogen in our tests, none with a Hubbard U, it put 14 formation energies 0.1 eV per atom below their measured enthalpies, and made volumes 5% too small, on average. Its competing phases and elements may have used any of our builds. Put on one zero, their energies agreed within 0.13 meV per atom in nine of ten, but about one magnetic run in fifty ended in another state."}, "notes": ["The hull is built from a list of measured and predicted phases of these elements, in the same method. Most of those were relaxed by a learned potential and then loosely by DFT, which in a few left the potential's cell as it was.", "The formation energy leaves out zero-point energy, which matters with so much hydrogen, and in our tests those of compounds rich in N–H bonds lay 0.06 to 0.19 eV per atom below their measured enthalpies.", "The cohesive energy is relative to free atoms, and not to free molecules.", "An organic compound can lie far above the hull and still keep, since its bonds change only over high barriers.", "The groups are judged by their atoms' distances, and leave out bonds to metals.", "A label such as N1 counts that element's sites, in the structure's order.", "The formation energy is relative to N₂ molecules, H₂ molecules, hcp Zn, graphite and Cl₂ molecules.", "Our list of phases has no other structure of this formula, so none was compared.", "In a crystal of molecules, the gap in r²SCAN+rVV10 was typically 35 to 45% narrower than by G₀W₀ in our tests."], "values": {"formation_energy_eV_per_atom": -0.438, "energy_above_hull_meV_per_atom": 85, "cohesive_energy_eV_per_atom": 3.94, "band_gap_eV": 5.68, "gap_is_direct": false, "least_direct_gap_eV": 5.73, "density_g_per_cm3": 1.78, "volume_Å3_per_atom": 10.6, "magnetic_order": "none", "covalent_groups_of_non_metals_per_formula_unit": {"C5H13N2": 1}, "dimensions_of_bonding": 0, "is_polar": true, "nearest_neighbours_Å": {"N–H": 1.03, "H–C": 1.09, "N–Zn": 2.04, "H–Cl": 2.16, "Zn–Cl": 2.21}, "neighbours": {"N1": "1 H at 1.03 Å, 2 C at 1.48 Å (C–N–C 111°) and 1 Zn at 2.04 Å", "N2": "2 H at 1.03 and 1.04 Å (108° apart) and 2 C at 1.49 and 1.51 Å (C–N–C 113°)", "H1, H2, H4, H5, H6, H7, H9, H11, H12 and H13": "1 C at 1.09 Å", "H3 and H8": "1 N at 1.03 Å, facing 1 Cl at 2.27 to 2.40 Å (N–H···Cl 132 to 159°)", "H10": "1 N at 1.04 Å, facing 1 Cl at 2.16 Å (N–H···Cl 165°)", "Zn": "1 N at 2.04 Å and 3 Cl (1 at 2.21, 1 at 2.26 and 1 at 2.28 Å) [ZnNCl₃ tetrahedron, angles 105 to 115°]", "C1, C2 and C3": "2 H at 1.09 Å (108 to 110° apart), 1 N at 1.48 to 1.49 Å and 1 C at 1.51 to 1.52 Å (N–C–C 110 to 112°)", "C4": "1 H at 1.09 Å, 1 N at 1.51 Å and 2 C at 1.51 and 1.52 Å", "C5": "3 H at 1.09 Å and 1 C at 1.51 Å", "Cl1 and Cl2": "1 Zn at 2.21 to 2.26 Å", "Cl3": "1 H at 2.16 Å (bonded to another atom) and 1 Zn at 2.28 Å"}, "lowest_mixture_of_other_formulas": [{"formula": "CH4", "space_group": "I-43m", "share_of_atoms": 0.312, "formation_energy_eV_per_atom": -0.258, "structure_is_from": "the Materials Project"}, {"formula": "NH4Cl", "space_group": "P-43m", "share_of_atoms": 0.25, "formation_energy_eV_per_atom": -0.706, "structure_is_from": "the Materials Project"}, {"formula": "Zn(NH3)2Cl2", "space_group": "Ima2", "share_of_atoms": 0.229, "formation_energy_eV_per_atom": -0.771, "structure_is_by_analogy": true}, {"formula": "C", "share_of_atoms": 0.146}, {"formula": "ZnCl2", "space_group": "P4_2/nmc", "share_of_atoms": 0.062, "formation_energy_eV_per_atom": -1.424, "structure_is_from": "the Materials Project"}], "energy_above_that_mixture_meV_per_atom": 85}, "measured": ["Measured at an unlisted temperature: a = 7.038 Å, b = 8.117 Å, c = 9.754 Å and β = 105.06° (Ye et al., Journal of the American Chemical Society, 2008; COD 4101685). The relaxed volume is 5.5% smaller. In the measured cell, the relaxed fractional coordinates put every atom but H within 0.13 Å of its measured place, and every H within 0.33 Å. A measured place of H is often rough, above all where it was found with X-rays, which hardly see H and put it too near the atom that it is bonded to.", "Measured: volume 11.21 Å³/atom (293 K, diffraction)."], "structure": {"cell": {"a": 6.861, "b": 7.991, "c": 9.605, "beta": 105.01}, "sites": [["N", "2a", 0.1207, 0, 0.2343], ["N", "2a", 0.3206, 0.3175, 0.3025], ["H", "2a", 0.0366, 0.5711, 0.6137], ["H", "2a", 0.0062, 0.3313, 0.2539], ["H", "2a", 0.0065, 0.0375, 0.1483], ["H", "2a", 0.1309, 0.3504, 0.4405], ["H", "2a", 0.227, 0.0529, 0.4547], ["H", "2a", 0.214, 0.265, 0.0842], ["H", "2a", 0.3138, 0.967, 0.0989], ["H", "2a", 0.3273, 0.4431, 0.2808], ["H", "2a", 0.3367, 0.7079, 0.7765], ["H", "2a", 0.4421, 0.2895, 0.3887], ["H", "2a", 0.4368, 0.9875, 0.2835], ["H", "2a", 0.4588, 0.7066, 0.9634], ["H", "2a", 0.4396, 0.8956, 0.8649], ["Zn", "2a", 0.065, 0.7526, 0.2597], ["C", "2a", 0.1078, 0.0964, 0.3628], ["C", "2a", 0.1277, 0.2825, 0.3417], ["C", "2a", 0.3125, 0.0354, 0.197], ["C", "2a", 0.3391, 0.2209, 0.1717], ["C", "2a", 0.4614, 0.7604, 0.8598], ["Cl", "2a", 0.1532, 0.6129, 0.081], ["Cl", "2a", 0.2541, 0.2257, 0.7356], ["Cl", "2a", 0.2978, 0.6763, 0.4658]], "relaxed_in": "r²SCAN+rVV10", "before_relaxation": {"source": "a measured one from the Crystallography Open Database", "space_group": "P2_1", "cell": {"a": 7.038, "b": 8.117, "c": 9.754, "beta": 105.06}, "sites": [["N", "2a", 0.1288, 0, 0.2337], ["N", "2a", 0.3211, 0.314, 0.3007], ["H", "2a", 0.0164, 0.5749, 0.623], ["H", "2a", 0.0226, 0.3195, 0.2638], ["H", "2a", 0.049, 0.0294, 0.171], ["H", "2a", 0.1312, 0.3381, 0.4256], ["H", "2a", 0.2114, 0.0606, 0.4424], ["H", "2a", 0.2373, 0.2554, 0.0921], ["H", "2a", 0.3195, 0.9772, 0.1137], ["H", "2a", 0.3284, 0.4225, 0.2837], ["H", "2a", 0.3562, 0.7275, 0.7766], ["H", "2a", 0.4222, 0.2884, 0.3753], ["H", "2a", 0.4233, 0.9996, 0.2754], ["H", "2a", 0.4509, 0.7025, 0.9395], ["H", "2a", 0.4533, 0.8769, 0.8709], ["Zn", "2a", 0.0737, 0.7539, 0.2583], ["C", "2a", 0.1109, 0.0965, 0.3596], ["C", "2a", 0.1324, 0.2801, 0.3388], ["C", "2a", 0.3149, 0.0375, 0.1986], ["C", "2a", 0.3424, 0.2203, 0.1741], ["C", "2a", 0.4615, 0.7605, 0.856], ["Cl", "2a", 0.1538, 0.6137, 0.0807], ["Cl", "2a", 0.237, 0.2292, 0.7349], ["Cl", "2a", 0.2997, 0.677, 0.4623]]}}, "notes_on_the_results": {"notes": ["DFT reaches this structure both by itself and after a learned potential has taken the relaxation's first steps. No distortion of lower symmetry was looked for, except any that an order of spins or orbitals brings, so the crystal may be unstable against one.", "Its volume ends 5% smaller than in the measured structure from which it began. The calculation leaves out thermal and zero-point expansion.", "The strongest bonds, judged by their lengths, form separate ZnC₅N₂H₁₃Cl₃ groups, and the shortest contact between those is H–Cl at 2.16 Å. Between atoms other than H it is N–Cl at 3.17 Å.", "The relaxed crystal is itself among the listed phases, and the Materials Project or the COD lists a sample in its space group.", "No moments survive from a start with parallel spins.", "The band gap is indirect, from the zone-boundary point k = (0.5, 0, 0) to Γ. The least direct gap lies at Γ. Here k is in the reciprocal axes of the conventional cell."]}, "run_times": {"relaxation_and_ground_state": ["The learned potential PET-MAD, first guess at the structure, which DFT may not use (48 atoms): 24 s on 4 vCPUs (AMD EPYC).", "r²SCAN+rVV10 single point, 2 runs (48 atoms, 24 k-points, spin-polarised): 18 to 23 s each on 16 vCPUs (Intel Xeon).", "r²SCAN+rVV10 relaxation, 4 runs (48 atoms): from 16 s (12 k-points, 7 steps) to 88 s (24 k-points, 10 steps) on 16 vCPUs (Intel Xeon), summing to 2.6 min.", "r²SCAN+rVV10 single point with band energies, 2 runs (48 atoms, 24 k-points): 19 s (bands at 20 k-points) and 38 s (bands at 71 k-points) on 16 vCPUs (Intel Xeon).", "Together these used 69 vCPU-minutes."]}}